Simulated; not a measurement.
{"formula": "YbPt2B", "space_group": "P6_222", "property": "Bader charges", "method": {"name": "r²SCAN, with Bader's analysis of the density", "program": "our DFT code", "known_error": "In our tests on over 100 crystals, our DFT code's and VASP's mean charges of an element differed by 0.01 e in the median, and by about 0.3 e at most, in perchlorates, where our DFT code's match a calculation with all the electrons."}, "notes": ["A Bader charge is not an oxidation state: in a salt it's usually smaller, and in an alloy it also counts how the atoms share the space.", "Our own script averages the atoms' charges, and gives any maximum of the density on a bond between two like atoms of a non-metal or metalloid to those atoms.", "The values leave out spin–orbit coupling.", "The remaining notes are on the crystal's structure and ground state.", "r²SCAN binds trivalent Yb too weakly, by about 0.6 eV for each Yb atom beyond its usual error, and divalent YbCl₂ by 0.4, in our tests against measurement. It also puts Yb's filled 4f levels too high, which narrows the gap of a compound of divalent Yb or closes it.", "r²SCAN can give a metal moments that are too large, or that the real one lacks, and can choose the wrong order."], "caution": "Some of these results are doubtful; see the notes after them.", "values": {"mean_charges_e": null}, "structure": {"cell": {"a": 5.378, "c": 7.694}, "sites": [["Yb", "3c", 0.5, 0, 0], ["Pt", "6i", 0.1482, 0.2964, 0], ["B", "3d", 0.5, 0, 0.5]], "relaxed_in": "r²SCAN", "starting_structure": "a calculated one from the Materials Project"}, "ground_state": {"method": "r²SCAN", "program": "our DFT code", "energy_above_hull_meV_per_atom": 0, "magnetic_order": "ferrimagnetic", "kind_of_order_is_decided_in_this_method": false}, "notes_on_the_results": {"notes": ["A run for this analysis departs from the ground state's: a moment differs by 0.87 μB. So one of the two isn't converged, or they are in different states. For that reason its figures, which follow, don't count as the crystal's values.", "Bader charges, in e, as each element's mean: Yb +1.60, Pt −0.96 and B +0.32.", "The atoms' regions have mean volumes, in Å³, of: Yb 14.4, Pt 21.4 and B 7.1.", "The remaining notes are on the crystal's structure and ground state.", "The magnetic order is undecided, since the lowest states are too close to rank with confidence."]}, "run_times": {"this_property": ["Our DFT code, r²SCAN single point with Bader charges, with its SCF unconverged (12 atoms, 800 k-points, spin-polarised): 8.0 min on 16 vCPUs (AMD EPYC).", "Our DFT code, r²SCAN single point with Bader charges (12 atoms, 800 k-points, spin-polarised): 12 min on 32 vCPUs (AMD EPYC).", "Together these used 8.3 vCPU-hours."]}}